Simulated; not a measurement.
{"formula": "Sc5ZrC4", "space_group": "C2/m", "property": "plasma frequency and Fermi velocity", "method": {"name": "r²SCAN", "program": "The DFT code and BoltzTraP2 26.3.1", "known_error": "In our tests on 28 metals, its plasma frequencies missed the measured ones by 13% in the median and were mostly too high, most of all in the magnets Fe and FeSn, at 1.7 and 2.6 times the measured."}, "notes": ["BoltzTraP2 interpolated the bands from 1487 irreducible k-points. The sums over the Fermi surface are at 300 K, without spin–orbit coupling. The plasma frequency is Drude's, unscreened. All electrons are taken to have one mean free path λ, which isn't calculated. Correlations that make electrons heavier are left out.", "These are the figures of the magnetic order that is given, and can change much with that order."], "values": {"plasma_frequency_eV": 1.91, "rms_fermi_velocity_1e5_m_per_s": 3.5, "resistivity_times_mean_free_path_1e-16_ohm_m2": 54.6, "lowest_plasma_frequency_eV": 1.07, "highest_plasma_frequency_eV": 2.25, "resistivity_times_mean_free_path_along_best_axis_1e-16_ohm_m2": 40.5, "resistivity_times_mean_free_path_along_worst_axis_1e-16_ohm_m2": 126}, "structure": {"cell": {"a": 14.475, "b": 3.331, "c": 6.69, "beta": 102.89}, "sites": [["Sc", "2a", 0, 0, 0], ["Sc", "4i", 0.3326, 0, 0.6434], ["Sc", "4i", 0.341, 0, 0.1918], ["Zr", "2c", 0, 0, 0.5], ["C", "4i", 0.1679, 0, 0.5884], ["C", "4i", 0.4995, 0, 0.7548]], "relaxed_in": "r²SCAN", "starting_structure": "a calculated one from the Alexandria database"}, "ground_state": {"method": "r²SCAN", "program": "dft", "energy_above_hull_meV_per_atom": 20, "magnetic_order": "antiferromagnetic", "kind_of_order_is_decided_in_this_method": false}, "notes_on_the_results": {"notes": ["The plasma frequency is 2.25 eV along b, 2.19 at 13° from c and 1.07 at 13° from the normal to the bc plane, with a root mean square of 1.91. On their own k-mesh, these sums have 0.18 states per eV and atom at the Fermi level.", "The resistivity times λ is 40.5 × 10⁻¹⁶ Ω m² along b, 44.8 at 24° from c and 126 at 11° from [101], with a harmonic mean of 54.6.", "The remaining notes are on the crystal's structure and ground state.", "The magnetic order is undecided, since the lowest states are too close to rank with confidence. Each spin is spread over several atoms or lies between them. The spin density's absolute value adds up to 1.33 μB per formula unit, and the moments within atomic spheres, without their signs, to 0.29. The state that counts as parallel spins has a net moment of 1.11 μB per formula unit. DFT often gives a metal weak moments that the real one lacks, so this one's may not be real."]}, "run_times": {"this_property": ["r²SCAN single point with band energies, 9 runs (20 atoms, 320 k-points, spin-polarised): from 86 s (bands at 495 k-points) to 4.2 min (bands at 496 k-points) on 16 vCPUs (Intel Xeon), summing to 22 min.", "BoltzTraP2, band interpolation and Boltzmann transport, 4 runs (20 atoms, 14 bands): from 4 s (88 irreducible k-points) to 12 s (1,487 irreducible k-points) on 4 vCPUs (AMD EPYC), summing to 26 s.", "Together these used 5.9 vCPU-hours."]}}